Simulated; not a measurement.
{"formula": "Y2Au2Al", "space_group": "P4/mbm", "property": "Bader charges", "method": {"name": "r²SCAN, with Bader's analysis of the density", "program": "our DFT code", "known_error": "In our tests on over 100 crystals, our DFT code's and VASP's mean charges of an element differed by 0.01 e in the median, and by about 0.3 e at most, in perchlorates, where our DFT code's match a calculation with all the electrons."}, "notes": ["A Bader charge is not an oxidation state: in a salt it's usually smaller, and in an alloy it also counts how the atoms share the space.", "Our own script averages the atoms' charges, and gives any maximum of the density on a bond between two like atoms of a non-metal or metalloid to those atoms.", "Electrons between the atoms, as in an electride, count as an atom's unless the density has a maximum there.", "The values leave out spin–orbit coupling."], "values": {"mean_charges_e": {"Y": 1.75, "Au": -1.79, "Al": 0.08}, "mean_basin_volumes_Å3": {"Y": 15.4, "Au": 29.6, "Al": 22.7}}, "structure": {"cell": {"a": 7.609, "c": 3.897}, "sites": [["Y", "4g", 0.1707, 0.6707, 0], ["Au", "4h", 0.3669, 0.8669, 0.5], ["Al", "2b", 0, 0, 0.5]], "relaxed_in": "r²SCAN", "starting_structure": "a calculated one from the Alexandria database"}, "ground_state": {"method": "r²SCAN", "program": "our DFT code", "energy_above_hull_meV_per_atom": 100, "magnetic_order": "none"}, "run_times": {"this_property": ["Our DFT code, r²SCAN single point with Bader charges (10 atoms, 400 k-points): 43 s on 4 vCPUs (Intel Xeon)."]}}